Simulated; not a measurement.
{"formula": "Ca2IrCu", "space_group": "Amm2", "property": "orbital make-up of the electronic states", "method": {"name": "r²SCAN, with Löwdin's projections of the states", "program": "our DFT code", "known_error": "In our tests on 61 crystals, our DFT code and VASP agreed within 0.05 eV on a centre and 1 point on a share nine times in ten, but another choice of orbitals often changes a share by 10 to 60% of itself, and typically moves a centre by 0.1 eV, or by 0.3 for an early metal's d and 0.7 for a metal's p."}, "notes": ["Our DFT code projects the states on free atoms' orbitals, made orthogonal by Löwdin's method, and our own script averages over energy, so counts and shares are approximate.", "A shell's centre is the mean energy of the middle 80% of its filled states, over all its element's atoms, and its marks are the means around their 10% and 90% points. Its count includes its share of the bonds, so a formally empty shell has one too.", "Energies are from the Fermi level, and states are counted down to −12 eV. A shell may have gaps between its marks, so its centre is a mean and needn't be a level. Weight in a distant band can pull a mark far out, and the centre too.", "Densities of states are of both spins, and are converged to about 5%, except beside narrow peaks and in dips. Those at the Fermi level are averaged over about 0.1 eV, so beside a steep edge they take in its tail.", "The rest of the states lies in shells that aren't named, such as most elements' outer s, or in no orbital, as between the atoms. Most metals' empty p shells aren't projected on, so their neighbours' counts and shares take in part of that weight.", "The empty d shell of Ca is projected on for the shares, and not for the counts.", "The d shell of Ca is wide enough to take in part of the neighbours' states, so its weight at the Fermi level can be too high.", "These states are calculated without spin–orbit coupling, which would split Ir 5d."], "values": {"filled_shells": {"Ir 5d": {"electrons_per_atom": 8.8, "centre_eV": -1.72, "lower_mark_eV": -3.4, "upper_mark_eV": -0.7}, "Cu 3d": {"electrons_per_atom": 9.8, "centre_eV": -2.93, "lower_mark_eV": -3.6, "upper_mark_eV": -1.5}}, "states_at_the_fermi_level_per_eV_per_atom": 0.37, "mean_states_per_eV_per_atom_in_ranges_from_the_fermi_level": {"−1.5 to 0 eV": 1.05, "−0.3 to 0 eV": 0.72, "0 to 0.3 eV": 0.2, "0 to 1.5 eV": 0.43}, "shares_at_the_fermi_level_percent": {"Ir 5d": 33, "Ca 3d": 25, "Cu 3d": 10, "the rest": 32}, "states_at_the_fermi_level_per_eV_per_atom_of_its_element": {"Ca 3d": 0.19, "Ir 5d": 0.48, "Cu 3d": 0.14}}, "structure": {"cell": {"a": 4.237, "b": 4.185, "c": 10.281}, "sites": [["Ca", "2a", 0, 0, 0], ["Ca", "2b", 0.5, 0, 0.2842], ["Ir", "2a", 0, 0, 0.7], ["Cu", "2b", 0.5, 0, 0.5862]], "relaxed_in": "r²SCAN", "starting_structure": "a calculated one from the Alexandria database"}, "ground_state": {"method": "r²SCAN", "program": "our DFT code", "energy_above_hull_meV_per_atom": 74, "magnetic_order": "none"}, "notes_on_the_results": {"notes": ["Within 1.5 eV of the Fermi level the density of states, per eV and atom and averaged over about 0.1 eV, is highest (1.99) at −0.90 eV. It stays above half of that from −1.98 to −0.73 eV, which reaches beyond those 1.5 eV. Within 1.5 eV of the Fermi level it is lowest (0.17) at +0.15 eV."]}, "run_times": {"this_property": ["Our DFT code, r²SCAN single point with density of states, 2 runs (4 atoms, 9×9×9 k-mesh, 4,624-point k-mesh for the density of states): 36 to 42 s each on 16 vCPUs (Intel Xeon).", "Of these, the runs added for the analysis of the shells (methods run: r²SCAN) used 11 vCPU-minutes.", "Of these, the runs added for the analysis of the Fermi level (methods run: r²SCAN) used 9.6 vCPU-minutes.", "A calculation may also rest on runs that weren't added for it."]}}